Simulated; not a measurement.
{"formula": "PtS2", "space_group": "P-3m1", "property": "lattice thermal conductivity", "of": {"temperature_K": 300}, "method": {"name": "the phonons' Boltzmann equation with three-phonon, four-phonon and isotope scattering, and wave-like tunnelling between branches, on forces from r²SCAN+rVV10", "program": "The DFT code, phono3py 4.13 and FourPhonon 1.3, with our own scripts for the force constants", "known_error": "In our test of r²SCAN+rVV10 near 300 K on 14 crystals of layers or chains, and none of molecules, it was typically a factor of 1.4 from the measured value, and mostly too high."}, "notes": ["The conductivity is a mean over directions, for the perfect lattice as it is at 0 K, whether or not that survives to this temperature.", "The force constants were fitted to the forces in 96 randomly displaced supercells, with Born charges found by perturbation theory with r²SCAN.", "Across weak bonds the value is the least sure: in three layered crystals, other random supercells moved it by 11 to 24%, and the ratio of the best direction to the worst by up to 37%.", "The strongest bonds set the cubic forces' share, which says little of a loosely held atom.", "The carriers' medians are weighted by the heat that each mode carries, and that of the free path needn't be the product of the other two. These medians follow whichever modes still carry the heat, so more scattering can raise them.", "The carriers' speed along a direction is only its part that way, and the figures that name no direction are of the mean.", "Branches are counted from the lowest at each wavevector.", "The phonons' mesh has 6,615 wavevectors, and a listed mode's share of the heat is that of all its equivalent wavevectors together. The modes nearest Γ also stand for the longer waves that the mesh misses, so their shares, and those of the lowest frequencies, depend on the mesh.", "The grains' walls are taken to scatter every phonon.", "Wavevectors q are in the reciprocal axes of the conventional cell.", "The values leave out spin–orbit coupling."], "caution": "The crystal's structure or ground state is in some doubt; see the notes after the results.", "structure": {"cell": {"a": 3.552, "c": 5.127}, "sites": [["Pt", "1a", 0, 0, 0], ["S", "2d", "1/3", "2/3", 0.2391]], "relaxed_in": "r²SCAN+rVV10", "starting_structure": "a measured one from the Crystallography Open Database"}, "values": {"conductivity_W_per_m_K": 86, "conductivity_by_axis_W_per_m_K": {"a": 130, "b": 130, "c": 4.4}, "isotopically_pure_conductivity_W_per_m_K": 88, "conductivity_in_100_nm_grains_W_per_m_K": 29, "lattice_thermal_diffusivity_mm2_per_s": 44, "isochoric_heat_capacity_MJ_per_m3_K": 1.94, "heat_carriers": {"median_free_path_nm": 190, "median_speed_km_per_s": 3.1, "median_lifetime_ps": 43, "percent_of_heat_capacity_that_carries_half_the_heat": 5.6}, "heat_carriers_along_the_best_direction": {"median_speed_km_per_s": 2.6, "median_lifetime_ps": 42, "percent_of_heat_capacity_that_carries_half_the_heat": 3.6}, "heat_carriers_along_the_worst_direction": {"median_speed_km_per_s": 0.77, "median_lifetime_ps": 58, "percent_of_heat_capacity_that_carries_half_the_heat": 0.67}, "frequency_below_which_heat_is_carried_cm-1": {"50%": 90, "90%": 143}, "percent_of_heat_by_frequency_cm-1": {"0 to 20": 3, "20 to 40": 9, "40 to 60": 13, "60 to 80": 15, "80 to 100": 22, "100 to 120": 19, "120 to 140": 8, "140 to 160": 6, "over 160": 5}, "percent_of_heat_by_branch": {"1": 24, "2": 35, "3": 39, "4": 0, "5": 0, "6": 0, "7 to 9": 1}, "modes_that_carry_the_most_heat": [{"branch": 3, "at": "q = (1/21, 0, 1/15)", "equivalent_wavevectors": 6, "frequency_cm-1": 27, "speed_km_per_s": 4.9, "lifetime_ps": 420, "percent_of_heat": 1.9}, {"branch": 3, "at": "q = (1/21, 0, 0)", "equivalent_wavevectors": 6, "frequency_cm-1": 27, "speed_km_per_s": 5.2, "lifetime_ps": 270, "percent_of_heat": 1.6}, {"branch": 3, "at": "q = (1/21, 1/21, 1/15)", "equivalent_wavevectors": 12, "frequency_cm-1": 47, "speed_km_per_s": 5.0, "lifetime_ps": 100, "percent_of_heat": 0.8}, {"branch": 2, "at": "q = (0, 1/21, 1/15)", "equivalent_wavevectors": 6, "frequency_cm-1": 15, "speed_km_per_s": 2.8, "lifetime_ps": 540, "percent_of_heat": 0.8}, {"branch": 1, "at": "q = (0, 0, 1/15)", "equivalent_wavevectors": 2, "frequency_cm-1": 7, "speed_km_per_s": 1.6, "lifetime_ps": 3700, "percent_of_heat": 0.6}, {"branch": 2, "at": "q = (1/21, 0, 0)", "equivalent_wavevectors": 6, "frequency_cm-1": 16, "speed_km_per_s": 3.2, "lifetime_ps": 260, "percent_of_heat": 0.6}, {"branch": 3, "at": "q = (1/21, 1/21, 0)", "equivalent_wavevectors": 6, "frequency_cm-1": 47, "speed_km_per_s": 5.1, "lifetime_ps": 140, "percent_of_heat": 0.6}, {"branch": 3, "at": "q = (2/21, 0, 1/15)", "equivalent_wavevectors": 6, "frequency_cm-1": 53, "speed_km_per_s": 5.0, "lifetime_ps": 160, "percent_of_heat": 0.6}], "heat_capacity_weighted_anharmonic_linewidth_percent_of_frequency": 0.27, "cubic_forces_at_classical_thermal_displacements_percent_of_harmonic": 12, "four_phonon_percent_of_heat_carrying_phonons_scattering": 4, "tunnelling_percent_of_conductivity": 0}, "measured": ["Measured on PtS2 (P-3m1): thermal conductivity 85.6 W/(m K) (film, 4 nm, in the basal plane, 295 K, optothermal Raman)."], "ground_state": {"method": "r²SCAN+rVV10", "program": "dft", "energy_above_hull_meV_per_atom": 0, "magnetic_order": "none"}, "notes_on_the_results": {"notes": ["The conductivity would be 8% higher without four-phonon scattering, and 35% lower in the relaxation-time approximation.", "Our own correction for the longest sound waves, which phono3py's mesh samples poorly, gives 3% of the conductivity.", "A separate calculation of its harmonic spectrum, by frozen waves, found no imaginary mode at its own wavevectors.", "The remaining notes are on the crystal's structure and ground state.", "At its size, the gap in r²SCAN+rVV10 is typically 20 to 40% too narrow, by our tests, and can be under half the real one."]}, "run_times": {"this_property": ["Drawing of randomly displaced supercells: 1 s on 4 vCPUs (AMD EPYC).", "r²SCAN+rVV10 single point, 40 runs: from 9 s (24 atoms, 18 k-points) to 47 s (30 atoms, 15 k-points) on 16 vCPUs, summing to 11 min.", "r²SCAN+rVV10 single point, 60 runs: from 18 s (18 atoms, 18 k-points) to 70 s (30 atoms, 2×2×2 k-mesh) on 4 vCPUs, summing to 37 min.", "r²SCAN DFPT permittivity and Born charges with their ground state (3 atoms, 450 k-points, 576-point k-mesh for the field's response in a reduced basis): 3.8 min on 4 vCPUs (Intel Xeon).", "phono3py and FourPhonon, phonon Boltzmann transport with three-phonon scattering and randomly sampled four-phonon processes, after a fit of force constants to given forces (3 atoms, 6,615 three-phonon q-points): 7.0 min on 16 vCPUs (AMD EPYC).", "Together these used 7.5 vCPU-hours."]}}